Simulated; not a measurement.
{"formula": "PbSnF4", "space_group": "P4/nmm", "property": "infrared spectrum", "method": {"name": "r²SCAN+rVV10, from the harmonic vibrations at Γ and the Born charges, with the response to a field in r²SCAN", "program": "dft", "known_error": "In our tests of r²SCAN on 200 measured infrared and Raman lines of 41 crystals, half of the frequencies were within 1.6% and nine in ten within 7%, soft ones worst, but no intensity was compared with a measurement."}, "notes": ["By symmetry, the optical modes are 4A1g + 2B1g + 6Eg, seen in Raman spectra alone; 4A2u + 5Eu, seen in infrared spectra alone; and B2u, seen in neither.", "Only a few kinds of bond are examined in naming a mode's motion, so it may also stretch others.", "The lines are at their harmonic, transverse frequencies, and a negative one is imaginary. Stability away from Γ wasn't calculated. Intensities are areas, averaged over directions and for a mole of the formula as it's written. A relative one has the largest as 100, and is null where symmetry forbids the line. Brackets give the direction of the field that is absorbed. Only the main shares of the kinetic energy are given.", "The values leave out spin–orbit coupling.", "The remaining notes are on the crystal's structure and ground state.", "Without spin–orbit coupling, the gap in r²SCAN+rVV10 of a halide of Tl or Pb is typically about 10% too narrow.", "With spin–orbit coupling a gap in r²SCAN+rVV10 is usually too narrow, so it needn't be nearer the real one than the gap without."], "values": {"infrared_active_lines": 9, "strongest_line_cm-1": null, "as_calculated_for_the_unstable_structure": {"strongest_line_cm-1": 121, "its_intensity_km_per_mol": 896, "total_intensity_km_per_mol": 2363, "highest_polar_longitudinal_frequency_cm-1": 446, "lines": [{"frequency_cm-1": -29, "symmetry": "Eu (⊥ c)", "relative_intensity": 40, "raman_active": false, "kinetic_energy": "Pb 46%, F 32%, Sn 22%"}, {"frequency_cm-1": 20, "symmetry": "Eg", "relative_intensity": null, "raman_active": true, "kinetic_energy": "Pb 65%, F 23%"}, {"frequency_cm-1": 54, "symmetry": "Eg", "relative_intensity": null, "raman_active": true, "kinetic_energy": "Sn 59%, Pb 27%"}, {"frequency_cm-1": 66, "symmetry": "A1g", "relative_intensity": null, "raman_active": true, "kinetic_energy": "Sn 45%, Pb 36%, F 19%"}, {"frequency_cm-1": 66, "symmetry": "Eg", "relative_intensity": null, "raman_active": true, "kinetic_energy": "F 95%"}, {"frequency_cm-1": 88, "symmetry": "A2u (∥ c)", "relative_intensity": 8, "raman_active": false, "kinetic_energy": "Pb 44%, Sn 32%, F 24%"}, {"frequency_cm-1": 91, "symmetry": "Eu (⊥ c)", "relative_intensity": 16, "raman_active": false, "kinetic_energy": "F 98%"}, {"frequency_cm-1": 121, "symmetry": "Eu (⊥ c)", "relative_intensity": 100, "raman_active": false, "kinetic_energy": "F 55%, Sn 45%"}, {"frequency_cm-1": 125, "symmetry": "A1g", "relative_intensity": null, "raman_active": true, "kinetic_energy": "Pb 63%, Sn 31%"}, {"frequency_cm-1": 147, "symmetry": "Eg", "relative_intensity": null, "raman_active": true, "kinetic_energy": "F 69%, Sn 27%", "motion": "stretches Sn–F"}, {"frequency_cm-1": 211, "symmetry": "Eu (⊥ c)", "relative_intensity": 0, "raman_active": false, "kinetic_energy": "F 97%"}, {"frequency_cm-1": 220, "symmetry": "B1g", "relative_intensity": null, "raman_active": true, "kinetic_energy": "F 100%"}, {"frequency_cm-1": 222, "symmetry": "B2u", "relative_intensity": null, "raman_active": false, "kinetic_energy": "F 100%"}, {"frequency_cm-1": 231, "symmetry": "A2u (∥ c)", "relative_intensity": 46, "raman_active": false, "kinetic_energy": "F 72%, Sn 28%"}, {"frequency_cm-1": 244, "symmetry": "Eg", "relative_intensity": null, "raman_active": true, "kinetic_energy": "F 100%"}, {"frequency_cm-1": 259, "symmetry": "B1g", "relative_intensity": null, "raman_active": true, "kinetic_energy": "F 100%"}, {"frequency_cm-1": 306, "symmetry": "A1g", "relative_intensity": null, "raman_active": true, "kinetic_energy": "F 91%"}, {"frequency_cm-1": 323, "symmetry": "A2u (∥ c)", "relative_intensity": 3, "raman_active": false, "kinetic_energy": "F 95%"}, {"frequency_cm-1": 332, "symmetry": "Eu (⊥ c)", "relative_intensity": 39, "raman_active": false, "kinetic_energy": "F 100%", "motion": "stretches Sn–F"}, {"frequency_cm-1": 335, "symmetry": "Eg", "relative_intensity": null, "raman_active": true, "kinetic_energy": "F 100%", "motion": "stretches Sn–F"}, {"frequency_cm-1": 403, "symmetry": "A2u (∥ c)", "relative_intensity": 12, "raman_active": false, "kinetic_energy": "F 91%", "motion": "stretches Sn–F"}, {"frequency_cm-1": 438, "symmetry": "A1g", "relative_intensity": null, "raman_active": true, "kinetic_energy": "F 84%, Sn 15%", "motion": "stretches Sn–F"}]}}, "structure": {"origin_choice": 2, "cell": {"a": 4.263, "c": 10.314}, "sites": [["Pb", "2c", 0.25, 0.25, 0.125], ["Sn", "2c", 0.25, 0.25, 0.6267], ["F", "2a", 0.75, 0.25, 0], ["F", "2c", 0.25, 0.25, 0.829], ["F", "4f", 0.75, 0.25, 0.3078]], "relaxed_in": "r²SCAN+rVV10", "starting_structure": "a calculated one from the Materials Project"}, "ground_state": {"method": "r²SCAN+rVV10", "program": "dft", "energy_above_hull_meV_per_atom": 0, "magnetic_order": "none"}, "notes_on_the_results": {"notes": ["No line or strength counts as a value, since the structure is unstable.", "The Born charges, as means over directions and each element's atoms, are 3.38 for Pb, 3.24 for Sn and −1.65 for F. A line's dipole needn't follow from the mean Born charges, since their principal values run from −2.92 to −0.94 for F.", "An imaginary frequency means that in r²SCAN+rVV10 the crystal would distort along that vibration. Moving the atoms along the vibration at 29i cm⁻¹ would lower the space group to Aem2 or Pmn2_1, or further, depending on how its components are combined."]}, "run_times": {"this_property": ["r²SCAN+rVV10 finite-difference Γ-point phonons with their ground state (12 atoms, 64 k-points): 22 s on 16 vCPUs (AMD EPYC).", "r²SCAN DFPT permittivity and Born charges with their ground state (12 atoms, 64 k-points, further k-points of its own for the field's response): 10 s on 16 vCPUs (AMD EPYC).", "Together these used 8.5 vCPU-minutes."]}}